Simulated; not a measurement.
{"formula": "Ca4Ag3In", "space_group": "R-3m", "property": "electric field gradients and quadrupole couplings", "method": {"name": "r²SCAN", "program": "dft", "known_error": "In our tests on 74 crystals, 83 quadrupole couplings of various elements lay typically 10% from the measured ones, and within 25% four times in five, though small ones can be far off."}, "notes": ["Spin–orbit coupling is left out, which can move the gradients at and beside In. In our tests it moved some heavy elements' by next to nothing, and Bi's in Bi₂Se₃ by over half."], "caution": "Some of these results are doubtful; see the notes after them.", "values": {"sites": null}, "structure": {"cell": {"a": 5.28, "c": 25.696}, "sites": [["Ca", "6c", 0, 0, 0.1225], ["Ca", "6c", 0, 0, 0.3731], ["Ag", "3a", 0, 0, 0], ["Ag", "6c", 0, 0, 0.2473], ["In", "3b", 0, 0, 0.5]], "relaxed_in": "r²SCAN", "starting_structure": "a calculated one from the Alexandria database"}, "ground_state": {"method": "r²SCAN", "program": "dft", "energy_above_hull_meV_per_atom": 18, "magnetic_order": "none"}, "notes_on_the_results": {"notes": ["The gradients are for atoms at rest. Vzz is the tensor's principal value of largest size, in 10²¹ V/m², and η its asymmetry. C_Q is the size of eQVzz/h, for ¹¹⁵In, which has spin 9/2 and Q = +772 mb (Stone, IAEA, INDC(NDS)-0833, 2021). A site's number counts its element's sites in the structure's order. None is given as a value, since a gradient at In didn't settle.", "The gradient at In didn't settle, since its Vzz of about −0.02 changes by 0.04 on a coarser mesh of k-points.", "Vzz at other sites: Ca1 +0.99, Ca2 −1.05, Ag1 +1.36, Ag2 −0.04.", "At another element's site that isn't called unsure, a coarser mesh of k-points may change the gradient by up to a quarter, or by 0.04 × 10²¹ V/m² where it is small."]}, "run_times": {"this_property": ["r²SCAN single point with electric field gradients (8 atoms, 2,048 k-points): 14 s on 16 vCPUs (AMD EPYC).", "r²SCAN single point with electric field gradients (8 atoms, 864 k-points): 17 s on 4 vCPUs (AMD EPYC).", "Together these used 4.9 vCPU-minutes."]}}